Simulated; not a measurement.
{"material": "amorphous SiO₂/largely crystalline HfO₂ with an oxide layer of 50% Ce and 50% In", "family": "dipole layers between amorphous silica and largely crystalline hafnia", "design": {"dopant": "Ce", "codopant": "In", "share": 50}, "added_cations_1e14_per_cm2": {"Ce": 3.63, "In": 3.63}, "method": "Learned potentials made this structure. NEP89 quenched the two films, and PET-MAD relaxed them, and then, with every mass set to 25 u, melted the middle of the stack at 5000 K, held it at 3200 K for 4.5 ps, cooled it to 1400 K in 9 ps and then to 100 K, and relaxed it. r²SCAN at 500 eV (PAW, Γ point, dipole correction) then relaxed it for up to 12 steps, towards 0.12 eV/Å. Atoms tagged 0 stayed where the potentials put them, and those tagged 2 moved as one body. The undoped stacks' and crystalline oxides' values were calculated beforehand in the DFT code, with the same PAW files. A threshold shift is the vacuum step of a blank, which is the same stack with a layer of HfO₂, less this stack's.", "check_against_measurements": "This method missed its check: for six elements, differences between mean shifts were 0.32 V off, where 0.25 was allowed and predicting no change gives 0.44. That supports a large change's direction, and not its size. The other quantities are unchecked. No measured shift was compared for Ce. No measured shift was compared for In.", "limits": "There is no silicon channel, gate metal or fixed charge, and the layer was put at the interface by hand. The potentials have no explicit long-range electrostatics. PET-MAD's energies favour large dipoles more than r²SCAN's do, so it probably exaggerates differences between layers. The slab's free faces can set its gap. The melt's height is fixed by an assumed volume for each oxide, which the added thickness mostly repeats.", "note": "This is one small glass. Its step scatters from glass to glass by 0.6 to 1.2 V, depending on the layer, so only the mean of many is a prediction. A state's shares are as the DFT code divides it among the atoms, and another division would give other shares.", "zero_of_the_shifts": "The blank only adds HfO₂ to HfO₂, which should shift nothing, yet its vacuum step lies 0.26 ± 0.05 V from that of the stack with no layer, for an unknown cause. So the zero of these shifts is unsure by about that much, and those from the blank were mostly more negative than the measured ones.", "threshold_shift_of_all_cells_V": {"mean": -0.339, "standard_error": 0.061, "cells": 121, "mean_from_the_stack_with_no_layer": -0.083}, "r2SCAN": {"vacuum_step_hafnia_less_silica_eV": -0.966, "slab_gap_eV": 0.987, "highest_filled_state_shares": {"O": 0.96, "Si": 0.0, "Hf": 0.04, "In": 0.0, "Ce": 0.0}, "lowest_empty_state_shares": {"O": 0.04, "Si": 0.0, "Hf": 0.0, "In": 0.0, "Ce": 0.96}, "threshold_shift_V": -0.061, "largest_force_left_eV_per_angstrom": 0.076, "dopants": {"Ce": {"effective_coordination_number": 5.75, "oxygen_bond_angstrom": 2.288, "share_of_its_oxygens_on_Si": 0.3, "share_of_its_oxygens_on_Hf": 0.78}, "In": {"effective_coordination_number": 4.84, "oxygen_bond_angstrom": 2.123, "share_of_its_oxygens_on_Si": 0.39, "share_of_its_oxygens_on_Hf": 0.67}}, "Si_O_Si_bridges": 41, "oxygens_on_one_Si": 14, "O_O_bonds": 0}, "structure_from_the_learned_potentials": {"cell_angstrom": [10.5, 10.5, 29.0], "elements": "O Si O Si O O O O O O Si O Si O O O O Si O Si O O O Si O O Si O O O O Si Si Si O O Si O Si O O O O O O O Si Si Si O Si O Si Si O Si O O O O Si O Si Si O O O O O O Si O O Hf O O O O O O O Hf O O Hf O O Hf Hf Hf Hf O O O O O Hf O O O O O Hf O Hf Hf Hf O Hf O Hf Hf O O O Hf O Hf Hf O O O O Hf O O O O O O Hf O O Hf O O Hf O O Hf Hf O O O In In O In Ce O O Ce Ce O O In O O O O Ce O O O O O", "tags": "1000110001011011010110111001100111110001110011100010011110000100000001001121121222111222111222112121122121211221121121122122122221122211211222111111111111111111111111", "positions_angstrom": [[1.559, 3.803, 9.657], [8.499, 0.38, 6.425], [6.005, 5.307, 8.018], [9.253, 5.872, 6.96], [6.271, 1.558, 18.642], [6.872, 3.513, 9.988], [2.183, 1.842, 8.206], [8.112, 10.235, 7.868], [0.698, 2.908, 6.286], [6.11, 9.017, 9.237], [9.8, 2.844, 7.133], [9.535, 6.001, 10.696], [1.048, 2.309, 9.243], [5.594, 0.103, 7.399], [2.991, 3.969, 11.981], [8.79, 2.013, 11.282], [1.512, 9.627, 7.875], [6.009, 8.104, 10.561], [10.091, 1.973, 8.469], [8.766, 7.137, 9.816], [4.284, 4.139, 9.655], [7.318, 10.379, 5.413], [6.8, 0.954, 9.764], [2.865, 4.439, 10.422], [6.244, 1.938, 12.109], [7.854, 5.862, 6.128], [1.434, 7.113, 6.111], [8.173, 6.276, 13.011], [2.707, 8.493, 9.847], [1.994, 0.681, 5.846], [9.397, 4.352, 7.499], [9.574, 8.969, 11.961], [7.561, 9.368, 14.321], [10.292, 1.452, 11.738], [6.857, 7.985, 14.843], [4.746, 7.099, 10.648], [5.011, 2.874, 6.21], [5.503, 6.865, 5.91], [4.252, 7.87, 5.918], [7.232, 7.053, 10.328], [10.302, 10.373, 12.013], [0.936, 1.508, 10.604], [9.069, 6.907, 8.224], [4.816, 9.271, 5.202], [9.247, 8.602, 10.397], [2.454, 6.006, 10.522], [4.874, 0.847, 19.147], [2.5, 8.381, 8.266], [2.096, 2.129, 6.602], [8.59, 2.023, 6.403], [3.18, 7.383, 10.941], [5.71, 4.23, 5.629], [5.738, 3.947, 8.894], [9.621, 6.206, 12.311], [10.376, 7.66, 12.543], [7.206, 2.114, 10.809], [10.436, 5.001, 12.985], [1.685, 7.072, 7.73], [0.053, 6.23, 5.992], [9.991, 10.393, 6.119], [1.025, 9.971, 6.344], [1.192, 1.233, 16.394], [6.66, 10.376, 8.581], [6.28, 5.552, 6.416], [3.852, 8.416, 7.385], [5.303, 1.534, 5.328], [3.381, 3.003, 6.176], [5.571, 2.79, 7.755], [1.128, 8.597, 5.516], [0.297, 2.324, 12.996], [5.718, 0.02, 5.776], [2.946, 6.941, 5.425], [10.195, 4.892, 17.903], [0.086, 9.992, 16.185], [6.537, 9.025, 21.978], [0.365, 4.008, 15.519], [5.114, 10.083, 20.105], [6.535, 3.778, 21.979], [5.398, 2.314, 16.008], [8.288, 3.452, 23.79], [8.287, 8.704, 23.791], [4.785, 4.893, 22.273], [7.808, 5.92, 16.265], [2.859, 7.902, 12.424], [8.2, 5.102, 18.171], [10.036, 9.027, 21.975], [1.294, 1.01, 23.738], [8.286, 10.141, 22.265], [10.287, 2.784, 17.116], [10.04, 0.42, 19.572], [6.159, 3.396, 19.742], [10.039, 1.052, 21.784], [4.788, 1.01, 23.737], [3.033, 3.78, 21.98], [6.055, 4.39, 17.994], [6.595, 0.16, 14.406], [4.788, 10.14, 22.266], [4.908, 7.579, 19.476], [1.284, 3.45, 23.798], [8.593, 9.689, 15.579], [8.285, 9.179, 12.914], [6.536, 6.303, 21.788], [3.036, 7.556, 23.37], [7.926, 4.355, 20.022], [3.036, 2.303, 23.365], [2.232, 9.367, 18.553], [10.037, 2.306, 23.366], [8.312, 3.2, 17.408], [4.41, 4.202, 16.736], [1.282, 8.703, 23.792], [1.286, 4.891, 22.272], [2.286, 8.409, 14.28], [3.056, 3.394, 15.323], [3.039, 1.056, 21.778], [8.316, 9.969, 20.143], [3.466, 6.265, 19.578], [4.782, 3.45, 23.794], [6.946, 5.909, 14.519], [2.422, 2.93, 19.702], [10.039, 3.775, 21.979], [8.279, 1.013, 23.735], [2.082, 9.008, 16.525], [1.292, 6.263, 23.742], [1.285, 10.143, 22.264], [10.1, 7.74, 16.505], [3.041, 6.306, 21.785], [3.035, 9.031, 21.983], [10.036, 6.302, 21.788], [8.288, 6.262, 23.743], [7.798, 7.082, 18.78], [6.641, 8.615, 19.594], [6.534, 1.053, 21.779], [4.788, 8.7, 23.791], [6.537, 7.554, 23.37], [2.002, 6.47, 14.924], [7.429, 3.924, 14.069], [10.037, 7.558, 23.367], [1.965, 7.485, 18.972], [4.724, 4.731, 20.204], [6.534, 2.305, 23.363], [8.288, 4.892, 22.27], [4.786, 6.26, 23.747], [1.424, 10.333, 20.168], [1.86, 4.763, 20.004], [9.371, 3.352, 14.061], [5.075, 0.052, 12.903], [5.157, 4.986, 14.857], [5.585, 2.982, 13.889], [1.931, 4.316, 13.813], [3.139, 3.087, 17.894], [3.394, 5.737, 17.566], [3.278, 1.094, 15.729], [7.389, 1.217, 16.626], [4.011, 1.662, 13.631], [0.595, 2.235, 19.068], [8.01, 7.988, 16.855], [9.292, 0.883, 17.728], [4.384, 2.16, 19.988], [3.764, 0.315, 18.059], [0.781, 9.613, 14.375], [1.103, 6.353, 16.963], [9.172, 1.818, 15.461], [6.808, 9.453, 17.78], [3.777, 9.716, 14.472], [5.868, 9.06, 11.847], [0.271, 9.566, 18.218]]}, "structure_after_r2SCAN": {"cell_angstrom": [10.5, 10.5, 29.0], "elements": "O Si O Si O O O O O O Si O Si O O O O Si O Si O O O Si O O Si O O O O Si Si Si O O Si O Si O O O O O O O Si Si Si O Si O Si Si O Si O O O O Si O Si Si O O O O O O Si O O Hf O O O O O O O Hf O O Hf O O Hf Hf Hf Hf O O O O O Hf O O O O O Hf O Hf Hf Hf O Hf O Hf Hf O O O Hf O Hf Hf O O O O Hf O O O O O O Hf O O Hf O O Hf O O Hf Hf O O O In In O In Ce O O Ce Ce O O In O O O O Ce O O O O O", "tags": "1000110001011011010110111001100111110001110011100010011110000100000001001121121222111222111222112121122121211221121121122122122221122211211222111111111111111111111111", "positions_angstrom": [[1.56, 3.631, 9.848], [8.499, 0.38, 6.425], [6.005, 5.307, 8.018], [9.253, 5.872, 6.96], [6.395, 1.084, 18.504], [6.864, 3.49, 10.006], [2.183, 1.842, 8.206], [8.112, 10.235, 7.868], [0.698, 2.908, 6.286], [6.161, 8.988, 9.223], [9.8, 2.844, 7.133], [9.551, 5.823, 10.638], [1.04, 2.199, 9.267], [5.594, 0.103, 7.399], [3.194, 3.838, 12.001], [8.82, 1.913, 11.265], [1.512, 9.627, 7.875], [6.033, 7.985, 10.472], [10.091, 1.973, 8.469], [8.802, 7.015, 9.816], [4.276, 4.101, 9.616], [7.318, 10.379, 5.413], [6.789, 0.948, 9.746], [2.909, 4.325, 10.465], [6.293, 1.806, 12.091], [7.854, 5.862, 6.128], [1.434, 7.113, 6.111], [8.22, 5.953, 12.948], [2.672, 8.41, 9.858], [1.994, 0.681, 5.846], [9.397, 4.352, 7.499], [9.626, 8.747, 11.975], [7.584, 8.996, 14.289], [10.302, 1.252, 11.683], [6.872, 7.624, 14.803], [4.747, 7.005, 10.453], [5.011, 2.874, 6.21], [5.503, 6.865, 5.91], [4.252, 7.87, 5.918], [7.257, 6.941, 10.282], [10.236, 10.208, 12.092], [0.896, 1.211, 10.503], [9.069, 6.907, 8.224], [4.816, 9.271, 5.202], [9.326, 8.451, 10.402], [2.454, 5.877, 10.568], [5.018, 0.346, 19.034], [2.5, 8.381, 8.266], [2.096, 2.129, 6.602], [8.59, 2.023, 6.403], [3.211, 7.266, 10.885], [5.71, 4.23, 5.629], [5.738, 3.947, 8.894], [9.676, 5.959, 12.259], [10.423, 7.415, 12.514], [7.232, 2.076, 10.796], [10.494, 4.756, 12.943], [1.685, 7.072, 7.73], [0.053, 6.23, 5.992], [9.991, 10.393, 6.119], [1.025, 9.971, 6.344], [1.329, 0.815, 16.351], [6.66, 10.376, 8.581], [6.28, 5.552, 6.416], [3.852, 8.416, 7.385], [5.303, 1.534, 5.328], [3.381, 3.003, 6.176], [5.571, 2.79, 7.755], [1.128, 8.597, 5.516], [0.41, 2.132, 12.894], [5.718, 0.02, 5.776], [2.946, 6.941, 5.425], [10.314, 4.472, 17.832], [0.157, 9.61, 16.082], [6.668, 8.474, 21.862], [0.47, 3.633, 15.47], [5.23, 9.572, 19.981], [6.666, 3.228, 21.863], [5.487, 1.962, 15.894], [8.419, 2.902, 23.674], [8.418, 8.153, 23.675], [4.916, 4.342, 22.157], [7.929, 5.531, 16.194], [3.0, 7.729, 12.405], [8.309, 4.672, 18.096], [10.167, 8.476, 21.858], [1.425, 0.459, 23.622], [8.417, 9.591, 22.148], [10.424, 2.358, 17.055], [10.165, -0.048, 19.473], [6.281, 2.907, 19.638], [10.17, 0.501, 21.667], [4.919, 0.459, 23.621], [3.164, 3.229, 21.864], [6.198, 3.946, 17.908], [6.651, -0.185, 14.383], [4.918, 9.59, 22.149], [5.04, 7.055, 19.411], [1.415, 2.9, 23.682], [8.659, 9.298, 15.518], [8.3, 8.83, 12.885], [6.667, 5.752, 21.672], [3.167, 7.006, 23.253], [8.071, 3.816, 19.899], [3.167, 1.753, 23.249], [2.349, 8.901, 18.448], [10.168, 1.755, 23.25], [8.446, 2.796, 17.228], [4.532, 3.84, 16.673], [1.413, 8.153, 23.676], [1.417, 4.34, 22.156], [2.433, 8.084, 14.295], [3.15, 3.088, 15.258], [3.17, 0.506, 21.661], [8.457, 9.46, 20.024], [3.563, 5.795, 19.53], [4.913, 2.9, 23.677], [7.036, 5.569, 14.471], [2.592, 2.44, 19.605], [10.17, 3.225, 21.863], [8.41, 0.463, 23.619], [2.176, 8.48, 16.449], [1.423, 5.712, 23.625], [1.416, 9.592, 22.148], [10.201, 7.334, 16.375], [3.172, 5.756, 21.669], [3.166, 8.48, 21.867], [10.167, 5.751, 21.672], [8.419, 5.711, 23.627], [7.949, 6.611, 18.727], [6.768, 8.12, 19.518], [6.666, 0.502, 21.663], [4.918, 8.149, 23.675], [6.668, 7.003, 23.254], [2.099, 6.099, 14.841], [7.502, 3.574, 14.104], [10.168, 7.008, 23.251], [2.073, 7.031, 18.9], [4.813, 4.207, 20.077], [6.665, 1.754, 23.247], [8.419, 4.341, 22.154], [4.918, 5.709, 23.631], [1.544, 9.832, 20.058], [1.991, 4.254, 19.88], [9.443, 3.035, 14.032], [5.111, -0.201, 12.88], [5.225, 4.69, 14.81], [5.554, 2.774, 13.794], [1.974, 4.03, 13.753], [3.315, 2.609, 17.778], [3.456, 5.307, 17.491], [3.409, 0.814, 15.707], [7.512, 0.873, 16.482], [4.021, 1.383, 13.542], [0.754, 1.77, 18.968], [8.137, 7.58, 16.805], [9.404, 0.484, 17.643], [4.533, 1.642, 19.896], [3.888, -0.147, 17.945], [0.914, 9.261, 14.303], [1.201, 5.955, 16.9], [9.381, 1.369, 15.338], [6.881, 8.974, 17.716], [3.877, 9.459, 14.522], [5.898, 8.836, 11.827], [0.392, 9.14, 18.09]]}, "run_times": ["melt and quench of 2 cells with the learned potential PET-MAD, 64 runs (166 atoms): 2,064 to 6,425 s each on 4 vCPUs (AMD EPYC, Intel Xeon).", "r²SCAN relaxation, 127 runs (166 atoms): 439 to 4,465 s each on 16 vCPUs (AMD EPYC, Intel Xeon).", "HSE06 single point, 4 runs (166 atoms): 802 to 1,595 s each on 16 vCPUs (AMD EPYC, Intel Xeon).", "r²SCAN relaxation, with no result as it passed its time limit: 21,604 s on 16 vCPUs (AMD EPYC)."]}